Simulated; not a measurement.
{"fragment": "Al(CH2CHCH2)(C2H5)", "formula": "AlC5H10", "face": "IrAl(110)", "about": "Part of a network of reactions for the thermal atomic layer deposition of IrAl on itself. The slab was cut from the crystal at rev-vdW-DF2's lattice (a = 3.006 Å), and is 6.5 Å thick, with its lowest 50% of atoms held and Al and Ir outermost. In rev-vdW-DF2 it had the lowest surface energy, by only 1 to 3%, of 8 endings of 5 low-index faces that aren't polar, each in its smallest cell, at chemical potentials midway between those of the film's equilibria with its two neighbouring solids. In rev-vdW-DF2's tests of this slab with Cl, CO and an adatom, a finer k-mesh than the energies' moved an energy of adsorption by up to 0.04 eV (2.2%), a wider cell (where the site was the same) by 0.02 eV (1.0%), and more held layers by 0.08 eV (4.1%), where the percentages are of those energies' mean size.", "method": "Plane-wave PAW DFT. rev-vdW-DF2 made the structures and vibrations, from starts that learned potentials proposed, and r²SCAN+rVV10, optB88-vdW and RPBE are single points on those structures. optB88-vdW is close kin to rev-vdW-DF2, so their agreement shows little, and RPBE has no dispersion, so it binds large fragments too weakly. A star marks what is adsorbed. Each fragment is alone in its cell on a clean face, where a film that grows is crowded and rough. Energies are electronic, with no zero-point energy unless they say so. The slab is Al32Ir32, with its lowest 32 atoms held, in a cell of 1.02 nm² by 25 Å, with a dipole correction. Its k-mesh is 2×2 shifted for structures and 3×3 for energies, which are extrapolated from a Gaussian smearing of 0.2 eV. Each energy had a search for lower electronic states. rev-vdW-DF2's also tested for a magnet, and the other methods have spin only where it found one. Free molecules and solids were relaxed in rev-vdW-DF2 too, in cells and meshes of their own, and each method has one cutoff for them and the slab. Atoms count as bonded within 1.22 times the sum of their covalent radii plus 0.1 Å, and hollows of different stacking aren't told apart. Wavenumbers are with the slab held still, so by the reduced mass the stretch of a bond to one of its atoms is too low, by up to about half where that atom is much the lighter.", "search": "The learned potential PET-MAD relaxed 112 starts, which were made by docking it at random sites. It then tried 96 changes to the lowest. Another learned potential relaxed 144 more starts. DFT relaxed 5 of the proposed structures.", "known_errors": ["Against 9 binding energies of H, O and small molecules on Ru, Rh and Ir, derived from measurements, the mean absolute error was 0.33 eV (29% of the mean size) in rev-vdW-DF2, 0.49 (43%) in r²SCAN+rVV10, 0.33 (29%) in optB88-vdW and 0.29 (25%) in RPBE. In rev-vdW-DF2, all of them were too strong. RPBE's error is mostly that of NH₃ and two alkanes, which it binds too weakly or not at all. In rev-vdW-DF2, 7 differences between them of over 0.2 eV (0.61 on average) were 25% off, and 100% had the right sign. So rev-vdW-DF2 missed our pass mark (0.2 eV and 25%, with differences under 50% off and 85% right in sign). Trends between faces are barely tested. No measured case had a halogen, a precursor or a large ligand, or was on Mo or a compound.", "In all 26 whole reactions that were checked against tabulated enthalpies (of metal halides, carbonyls and RuO₄), all four methods put the way from the gaseous precursor to the film too far uphill, by a mean 1.6 to 1.9 eV a molecule (47% to 57% of the mean size). Their spread doesn't show this error, and how it's shared among the steps is unknown.", "A random 75 early fragments were searched again, about three times as hard and from another seed. In rev-vdW-DF2 that found a state over 0.1 eV lower (3% of a mean formation energy) in 6 of them, by at most 0.8 eV. The larger ones among them had had about 50 to 65 starts on PET-MAD, where later ones have 112."], "first_starts_that_became_something_else_on_PET-MAD": {"Al(C2H5)* + CH2CHCH2*": 10}, "formation_energy_eV": {"reaction": "Al(solid) + 5 CH4(g) → Al(CH2CHCH2)(C2H5)* + 5 H2(g)", "rev-vdW-DF2": 1.89, "r²SCAN+rVV10": 2.02, "optB88-vdW": 1.84, "RPBE": 3.63, "range": "1.79 eV, 76% of their mean size (0.18 eV without RPBE)", "signs": "agree"}, "in_rev-vdW-DF2": {"bonded": "Al to 2 Al and 2 Ir; C to 1 Al; C to 1 Ir (×2)", "bonds_to_the_slab_Å": {"Al1–Ir(s)": [2.54, 2.58], "Al1–Al(s)": [2.6, 3.15], "C9–Al(s)": [2.34], "C12–Ir(s)": [2.25], "C14–Ir(s)": [2.2]}, "own_bonds_Å": {"Al1–C2": 1.98, "C2–C5": 1.53, "Al1–C9": 2.18, "C9–C12": 1.51, "C12–C14": 1.43}, "bader_charge_e": 0.46, "bader_charges_e": {"Al1": 2.07, "C2": -0.65, "C5": 0.03, "C9": -0.74, "C12": -0.12, "C14": -0.13}, "work_function_eV": {"clean": 5.22, "with_it": 4.59}, "d_band_centre_of_the_bonded_atoms_when_clean_eV": -1.69, "largest_move_of_a_slab_atom_Å": 0.16, "wavenumbers_cm-1": "47 84 89 118 132 138 179 209 223 243 285 313 367 440 506 547 574 610 793 889 892 928 949 985 994 1012 1052 1155 1160 1183 1212 1317 1358 1370 1388 1423 1437 1451 2868 2894 2911 2929 2930 2954 2965 2970 2991 3066", "poses_and_their_eV_above_it_on_the_structures_mesh": [["Al to 2 Al and 2 Ir; C to 1 Al; C to 1 Ir (×2)", 0.0], ["Al to 2 Al and 2 Ir; C to 1 Ir (×2); C to 1 Al", 0.03], ["Al to 2 Al and 2 Ir; C to 1 Al; C to 1 Ir (×2)", 0.03], ["Al to 2 Al and 2 Ir; C to 1 Ir", 0.15]], "structure_Å": "Al1 0.00 0.00 1.85; C2 0.80 -0.44 3.60; H3 0.06 -1.05 4.15; H4 0.89 0.50 4.16; C5 2.15 -1.17 3.57; H6 2.92 -0.57 3.05; H7 2.09 -2.13 3.04; H8 2.54 -1.38 4.58; C9 -1.84 1.07 2.30; H10 -1.62 0.73 3.34; H11 -1.80 2.18 2.34; C12 -3.23 0.60 1.97; H13 -3.40 -0.46 2.22; C14 -4.40 1.43 2.05; H15 -4.26 2.46 2.39; H16 -5.33 0.97 2.40; Al(s) -1.43 1.14 0.00; Al(s) 2.07 -1.42 -0.05; Ir(s) -0.54 -1.40 -0.20; Ir(s) 1.20 1.07 -0.17; Ir(s) -4.02 1.07 -0.09"}, "run_times": ["a search for a fragment's poses with the learned potential PET-MAD (80 atoms): 885 s on 16 vCPUs (AMD EPYC).", "relaxations with a learned potential, and not DFT (80 atoms): 26 s on one shared H100.", "rev-vdW-DF2 relaxation of a slab, 6 runs (64 to 80 atoms): 18 to 166 s each on 16 vCPUs (AMD EPYC, Intel Xeon).", "rev-vdW-DF2 single point on a slab, with a search for lower electronic states, 3 runs (64 to 80 atoms): 13 to 193 s each on 16 vCPUs (AMD EPYC).", "r²SCAN+rVV10 single point on a slab, with a search for lower electronic states, 2 runs (64 to 80 atoms): 79 to 118 s each on 16 vCPUs (AMD EPYC).", "optB88-vdW single point on a slab, with a search for lower electronic states, 2 runs (64 to 80 atoms): 30 to 34 s each on 16 vCPUs (AMD EPYC).", "RPBE single point on a slab, with a search for lower electronic states, 2 runs (64 to 80 atoms): 19 to 28 s each on 16 vCPUs (AMD EPYC).", "rev-vdW-DF2 force constants of an adsorbate by finite differences in the DFT code, 3 runs (80 atoms): 336 to 1,061 s each on 16 vCPUs (AMD EPYC, Intel Xeon)."]}